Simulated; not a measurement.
{"formula": "Sr2LaIn2Sb4", "space_group": "C2/m", "property": "optical response and colour of a metal", "method": {"name": "r²SCAN+rVV10", "program": "dft", "known_error": "In our tests on 21 metals, its reflectance near 633 nm missed the measured one by 4 percentage points in the median, but by 19 to 28 in copper, TiN and AuAl₂, and in an earlier test by 38 in VN."}, "notes": ["The spectrum is that of independent particles, without local fields or spin–orbit coupling. The free electrons' damping isn't calculated, but taken as 0.1 eV. The transitions between bands are smeared by 0.1 eV, and their lifetimes, which would smooth peaks and dips, are left out.", "A reflectance is a flat surface's at normal incidence, and the colour is that of its mirror reflection in daylight. They and ε are means over polarisations. The film is free-standing and has that mean ε, and the sunlight is AM1.5G. The sphere is far smaller than the wavelength, and a value for a range is a mean over photon energy.", "r²SCAN+rVV10 misplaces the f levels of La, so the transitions from or to them are unreliable.", "The lowest plasmon is taken as the first energy at which ε₁ rises through zero with an ε₂ under 2, or under 5 if that zero is sharp. The strongest peak of energy loss can lie far higher. Over 8 eV ε₁ often grazes zero, so the plasmon can be many eV wide, and another zero could have counted. Its energy hasn't been tested against measurement."], "values": {"unscreened_plasma_energy_of_free_electrons_eV": 2.21, "least_unscreened_plasma_energy_over_polarisations_eV": 1.47, "polarisation_of_plasmon_and_onset": "in the direction in which the crystal conducts best", "lowest_plasmon_eV": 12.78, "interband_onset_eV": null, "reflectance_percent": {"450 nm": 47, "550 nm": 41, "633 nm": 41, "650 nm": 41}, "permittivity_at_633_nm": {"ε1": 11, "ε2": 12}, "interband_ε2": {"0.5 eV": 9.5, "0.75 eV": 15, "1 eV": 13, "1.25 eV": 13, "1.5 eV": 11, "2 eV": 13, "3 eV": 15, "5 eV": 8.0}, "colour_CIELAB": {"L*": 71, "a*": 1, "b*": -5, "C*": 5}, "sunlight_absorbed_by_an_opaque_piece_percent": 58, "daylight_through_a_10_nm_film_percent": 30, "width_of_hyperbolic_range_eV": 0.0, "absorption_of_a_small_sphere_in_water_um2_per_um3": {"400 to 700 nm": 11, "700 to 1350 nm": 5.0}, "mean_interband_ε2_from_800_to_2500_nm": 12}, "structure": {"cell": {"a": 16.503, "b": 4.697, "c": 7.944, "beta": 107.66}, "sites": [["Sr", "4i", 0.1281, 0, 0.5656], ["La", "2a", 0, 0, 0], ["In", "4i", 0.3314, 0, 0.0002], ["Sb", "4i", 0.2134, 0, 0.2236], ["Sb", "4i", 0.5112, 0, 0.7185]], "relaxed_in": "r²SCAN+rVV10", "starting_structure": "a calculated one from the Alexandria database"}, "ground_state": {"method": "r²SCAN+rVV10", "program": "dft", "energy_above_hull_meV_per_atom": 106, "magnetic_order": "none"}, "notes_on_the_results": {"notes": ["The free electrons' plasma energy is 2.21 eV (2.9 along b, 2.1 at 50° from a and 1.5 at 32° from c). The plasmon is given for light polarised in the direction in which the crystal conducts best. That polarisation's ε₁ first rises through zero at 0.65 eV, but with an ε₂ of 15 that is too damped to count as a plasmon. The lowest zero that is sharp, or has little loss, is the plasmon at 12.78 eV.", "Up to 8 eV, the mean ε₂ of the transitions between bands has local peaks of 15 at 0.8 eV and 17 at 2.8 eV. For light polarised in the direction in which the crystal conducts best, the ε₂ of the transitions between bands is already over 1 at 0.3 eV, the lowest energy that is looked at, so no onset is given. A clear window, in which it stays under 1 just above the plasmon, is looked for only where the plasmon lies under 5 eV.", "At 633 nm, depending on the polarisation, the reflectance runs from 39 to 42%, a contrast of 3 points.", "The absorption of a small sphere of it in water has no strong, clear peak between 0.5 and 5 eV, but rises to 65 μm² per μm³ by 5 eV. The sphere's plasmon needs ε₁ near −3.5 and a small ε₂.", "From 3.61 eV to 3.99 eV, ε₁ is negative for one polarisation and positive for another, and that is the widest of several such stretches. But to count as hyperbolic it has to be larger in size than ε₂ in both, and no such range is 0.05 eV wide. Within that stretch it comes nearest at 3.75 eV, where ε is −2.4 + 16i nearly perpendicular to the ab plane and 1.8 + 13i at 10° from a."]}, "run_times": {"this_property": ["r²SCAN+rVV10 single point with independent-particle optics (9 atoms, 225 k-points, 161 bands, k·p interpolation between the k-points): 55 s on 16 vCPUs (AMD EPYC)."]}}